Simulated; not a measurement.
{"formula": "ReB4", "space_group": "P6_3/mmc", "property": "formation and cohesive energy", "units": {"formation energy": "eV per atom", "cohesive energy": "eV per atom"}, "notes": ["These energies are for 0 K, without zero-point motion, and without spin–orbit coupling unless their method names it.", "A method without structure_from relaxed the crystal itself. Its time sums all of its runs on this crystal, with any search of magnetic orders. A method with structure_from starts from that ground state, whose runs its time leaves out, and so does one with relaxed_again_from, which then relaxes the crystal by its own method. Runs on elements and free atoms, which many crystals share, are mostly left out too. Machines differ, so like runs' times can differ severalfold. K-points are counted before symmetry."], "calculated": {"the local density approximation": [{"method": "LDA", "program": "our DFT code", "notes": ["Its PAW files were made for PBE, and in tests two programs' LDA formation energies typically differed by 0.01 eV per atom, and by 0.02 in oxides."], "values": {"formation energy": -0.221}, "vCPU_hours": 0.066, "longest_run": "Our DFT code, LDA single point with band energies (10 atoms, 784 k-points, bands at 244 k-points): 8 s on 4 vCPUs (AMD EPYC)"}], "GGAs": [{"method": "BLYP", "program": "our DFT code", "values": {"formation energy": -0.106}, "vCPU_hours": 0.069, "longest_run": "Our DFT code, BLYP single point with band energies (10 atoms, 676 k-points, bands at 216 k-points): 9 s on 4 vCPUs (AMD EPYC)"}, {"method": "PBE", "program": "our DFT code", "values": {"formation energy": -0.19}, "vCPU_hours": 0.066, "longest_run": "Our DFT code, PBE single point with band energies (10 atoms, 676 k-points, bands at 216 k-points): 9 s on 4 vCPUs (AMD EPYC)"}, {"method": "PBEsol", "program": "our DFT code", "values": {"formation energy": -0.221}, "vCPU_hours": 0.067, "longest_run": "Our DFT code, PBEsol single point with band energies (10 atoms, 784 k-points, bands at 216 k-points): 9 s on 4 vCPUs (AMD EPYC)"}, {"method": "revPBE", "program": "our DFT code", "values": {"formation energy": -0.184}, "vCPU_hours": 0.062, "longest_run": "Our DFT code, revPBE relaxation (10 atoms, 676 k-points, 6 steps): 7 s on 4 vCPUs (AMD EPYC)"}, {"method": "RPBE", "program": "our DFT code", "values": {"formation energy": -0.182}, "vCPU_hours": 0.068, "longest_run": "Our DFT code, RPBE single point with band energies (10 atoms, 676 k-points, bands at 216 k-points): 9 s on 4 vCPUs (AMD EPYC)"}], "GGAs with dispersion forces": [{"method": "BEEF-vdW", "program": "VASP 6.6.1", "values": {"formation energy": -0.179}}, {"method": "optB86b-vdW", "program": "VASP 6.6.1", "values": {"formation energy": -0.184}}, {"method": "optB88-vdW", "program": "VASP 6.6.1", "values": {"formation energy": -0.151}}, {"method": "PBE+D3", "program": "our DFT code", "values": {"formation energy": -0.221}, "vCPU_hours": 0.073, "longest_run": "Our DFT code, PBE+D3 relaxation (10 atoms, 676 k-points, 6 steps): 7 s on 4 vCPUs (AMD EPYC)"}, {"method": "rev-vdW-DF2", "program": "VASP 6.6.1", "values": {"formation energy": -0.184}}, {"method": "revPBE+D3", "program": "our DFT code", "values": {"formation energy": -0.257}, "vCPU_hours": 0.062, "longest_run": "Our DFT code, revPBE+D3 relaxation (10 atoms, 676 k-points, 6 steps): 7 s on 4 vCPUs (AMD EPYC)"}, {"method": "rVV10", "program": "VASP 6.6.1", "values": {"formation energy": -0.143}}, {"method": "vdW-DF-cx", "program": "VASP 6.6.1", "values": {"formation energy": -0.2}}, {"method": "vdW-DF2", "program": "VASP 6.6.1", "values": {"formation energy": -0.069}}, {"method": "vdW-DF3-opt2", "program": "VASP 6.6.1", "values": {"formation energy": -0.186}}], "meta-GGAs": [{"method": "MS2", "program": "VASP 6.6.1", "values": {"formation energy": -0.082}}, {"method": "revTPSS", "program": "VASP 6.6.1", "notes": ["In our tests this functional took one or more elements, which it isn't run on, to energies that seem too low by over 0.1 eV per atom. A compound could do the same."], "values": {"formation energy": -0.201}}, {"method": "r²SCAN", "program": "our DFT code", "values": {"formation energy": -0.202, "cohesive energy": 6.66}, "vCPU_hours": 0.097, "longest_run": "Our DFT code, r²SCAN single point (10 atoms, 576 k-points, spin-polarised, light settings): 10 s on 4 vCPUs (AMD EPYC)"}, {"method": "r²SCAN", "program": "VASP 6.6.1", "values": {"formation energy": -0.203, "cohesive energy": 6.61}, "notes_on_the_results": {"notes": ["With this program's PAW files, the cohesive energies of rhenium and some actinides lie 0.1 eV per atom or more from another program's."]}}, {"method": "r²SCAN+D3", "program": "our DFT code", "values": {"formation energy": -0.216}, "vCPU_hours": 0.071, "longest_run": "Our DFT code, r²SCAN+D3 relaxation (10 atoms, 676 k-points, 6 steps): 8 s on 4 vCPUs (AMD EPYC)"}, {"method": "r²SCAN+D4", "program": "our DFT code", "values": {"formation energy": -0.215}, "vCPU_hours": 0.076, "longest_run": "Our DFT code, r²SCAN+D4 single point with band energies (10 atoms, 784 k-points, bands at 216 k-points): 10 s on 4 vCPUs (AMD EPYC)"}, {"method": "r²SCAN+rVV10", "program": "our DFT code", "values": {"formation energy": -0.205, "cohesive energy": 6.85}, "vCPU_hours": 0.12, "longest_run": "Our DFT code, r²SCAN+rVV10 relaxation (10 atoms, 676 k-points, 6 steps): 7 s on 16 vCPUs (AMD EPYC)"}, {"method": "r²SCAN+rVV10, corrected for spin–orbit coupling", "program": "our DFT code", "structure_from": "r²SCAN+rVV10", "spin_orbit_shift_from": {"formation energy": "r²SCAN+rVV10+SOC in our DFT code"}, "values": {"formation energy": -0.187}, "vCPU_hours": 0.031, "longest_run": "Our DFT code, r²SCAN+rVV10+SOC single point with density of states (10 atoms, 300 k-points, 2,400-point k-mesh for the density of states): 7 s on 16 vCPUs (AMD EPYC)"}, {"method": "r²SCAN, corrected for spin–orbit coupling", "program": "our DFT code", "structure_from": "r²SCAN", "spin_orbit_shift_from": {"formation energy": "r²SCAN+SOC in our DFT code"}, "values": {"formation energy": -0.184}, "vCPU_hours": 0.093, "longest_run": "Our DFT code, r²SCAN+SOC single point with density of states (10 atoms, 300 k-points, 2,400-point k-mesh for the density of states): 21 s on 16 vCPUs (AMD EPYC)"}], "hybrid functionals": [{"method": "B3LYP", "program": "our DFT code", "values": {"formation energy": -0.136}, "vCPU_hours": 0.57, "longest_run": "Our DFT code, B3LYP relaxation (10 atoms, 243 k-points, 4 steps): 39 s on 16 vCPUs (AMD EPYC)"}, {"method": "HSE06", "program": "our DFT code", "values": {"formation energy": -0.22}, "vCPU_hours": 0.56, "longest_run": "Our DFT code, HSE06 relaxation (10 atoms, 243 k-points, 5 steps): 50 s on 16 vCPUs (AMD EPYC)"}, {"method": "HSE06+D3", "program": "our DFT code", "values": {"formation energy": -0.244}, "vCPU_hours": 0.55, "longest_run": "Our DFT code, HSE06+D3 relaxation (10 atoms, 243 k-points, 6 steps): 50 s on 16 vCPUs (AMD EPYC)"}, {"method": "HSEsol", "program": "our DFT code", "values": {"formation energy": -0.238}, "vCPU_hours": 0.75, "longest_run": "Our DFT code, HSEsol relaxation (10 atoms, 243 k-points, 5 steps): 50 s on 16 vCPUs (AMD EPYC)"}, {"method": "PBE0", "program": "our DFT code", "values": {"formation energy": -0.219}, "vCPU_hours": 0.79, "longest_run": "Our DFT code, PBE0 single point (10 atoms, 243 k-points, spin-polarised): 52 s on 16 vCPUs (AMD EPYC)"}, {"method": "r²SCAN0", "program": "our DFT code", "values": {"formation energy": -0.233}, "vCPU_hours": 1.0, "longest_run": "Our DFT code, r²SCAN0 single point (10 atoms, 243 k-points, spin-polarised): 90 s on 16 vCPUs (AMD EPYC)"}, {"method": "r²SCANh", "program": "our DFT code", "values": {"formation energy": -0.215}, "vCPU_hours": 0.55, "longest_run": "Our DFT code, r²SCANh relaxation (10 atoms, 243 k-points, 5 steps): 43 s on 16 vCPUs (AMD EPYC)"}, {"method": "HSE06, corrected for spin–orbit coupling", "program": "our DFT code", "structure_from": "HSE06", "spin_orbit_shift_from": {"formation energy": "r²SCAN+SOC in our DFT code"}, "values": {"formation energy": -0.202}, "vCPU_hours": 0.031, "longest_run": "Our DFT code, r²SCAN+SOC single point with density of states (10 atoms, 300 k-points, 2,400-point k-mesh for the density of states): 7 s on 16 vCPUs (AMD EPYC)"}]}, "without_a_value": [{"methods": ["SCAN in VASP"], "why": "Our set-up doesn't run it."}, {"methods": ["AM05 in VASP"], "why": "Our set-up doesn't run it."}, {"methods": ["LAK in VASP"], "why": "Our set-up doesn't run it."}, {"methods": ["OFR2 in VASP"], "why": "Our set-up doesn't run it."}], "notes_on_the_results": {"notes": ["The starting structure is a guess, made by putting its elements into the structure of WB4 from the Open Quantum Materials Database, with 10 atoms in the primitive cell."]}}